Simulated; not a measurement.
{"formula": "MgZr3NiIr2Al2", "space_group": "Amm2", "property": "Mössbauer parameters", "of": {"nucleus": "193Ir"}, "method": {"name": "r²SCAN", "program": "dft", "known_error": "These runs use's own PAW data, which differ from the ground state's."}, "notes": ["Spin–orbit coupling is left out, which can move the gradients at and beside Ir. In our tests it moved some heavy elements' by next to nothing, and Bi's in Bi₂Se₃ by over half."], "structure": {"cell": {"a": 3.482, "b": 12.393, "c": 7.194}, "sites": [["Mg", "2a", 0, 0, 0], ["Zr", "2b", 0.5, 0, 0.3545], ["Zr", "4e", 0.5, 0.2078, 0.9615], ["Ni", "2b", 0.5, 0, 0.7378], ["Ir", "4d", 0, 0.1694, 0.2604], ["Al", "4d", 0, 0.1229, 0.6343]], "relaxed_in": "r²SCAN", "starting_structure": "a calculated one from the Open Quantum Materials Database"}, "values": {"sites": {"Ir": {"isomer_shift_mm_per_s": 2.09, "quadrupole_splitting_mm_per_s": 5.89, "Vzz_1e21_V_per_m2": 37.8, "asymmetry": 0.26, "Vzz_axis": "along a"}}}, "ground_state": {"method": "r²SCAN", "program": "dft", "energy_above_hull_meV_per_atom": 28, "magnetic_order": "none"}, "notes_on_the_results": {"notes": ["The parameters are for atoms at rest. Velocities are for the γ ray of 73 keV. The splitting has the sign of eQVzz, for the ground level's tabulated quadrupole moment Q of +751 mb (Stone, IAEA, INDC(NDS)-0833, 2021).", "By Löwdin's projections in the DFT code, Ir's d orbitals hold 8.07 electrons, and dxy + dx²−y² − (dxz + dyz)/2 − dz² is +0.02, with z along the axis of Vzz. These counts move charge from anions to cations, so they compare only between sites with like neighbours, and to about 0.03 electron. A positive imbalance makes Vzz more positive, but uneven p orbitals, which aren't counted, often outweigh it.", "The isomer shift is against Ir metal, from the density at the nucleus by a straight line that is fitted to the measured shifts of 7 sites. So few sites make the known error itself unsure, and five of them are complex ions, which we calculated in salts of our own choice."]}, "run_times": {"this_property": ["r²SCAN single point with electric field gradients (9 atoms, 2,688 k-points): 4.6 min on 4 vCPUs (Intel Xeon).", "r²SCAN single point with electric field gradients on a coarser k-mesh as a check (9 atoms, 1,248 k-points): 70 s on 4 vCPUs (Intel Xeon).", "r²SCAN single point (9 atoms, 576 k-points): 45 s on 4 vCPUs (AMD EPYC).", "Together these used 26 vCPU-minutes."]}}